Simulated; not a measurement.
{"property": "binding of a point defect to a dislocation", "host": "SiC", "host_structure": "4H", "dislocation": "basal 30° Shockley partial", "burgers_vector": "1/3⟨1-100⟩, 1.78 Å long", "line": "⟨11-20⟩", "glide_plane": "(0001)", "core": "Si core", "form": "glide set, with its core atoms paired along the line", "defect": "Al in place of Si", "series": ["Substitutes for Si, and its vacancy, at the basal 30° Shockley partial (Si core) in 4H-SiC, by defect", "Al in place of Si at the dislocations of 4H-SiC, by dislocation"], "definition": "The defect's energy in the perfect crystal less that at its best place found at the core, each over the same cell without it, so that a positive value means attraction. The defect is defined by the atoms added and removed, and may take any shape. The main value has the Fermi level at the middle of each method's own gap, and on each side the charge that HSE06 makes stable there, among those found. The cores' own bands keep their filling.", "cell": "A periodic cell of 896 atoms, 12.3 Å long along the line, has two straight dislocations of opposite sign, joined by a ribbon of single Shockley stacking fault. Each lies 17 Å from the nearest other, and the cell was strained to cancel its mean stress, except along the line. The two cores are chemically unlike. One dislocation takes the defect.", "method": "Plane-wave PAW DFT in our DFT code, at 0 K, with no vibrations or spin–orbit coupling. Every run has a cutoff of 330 eV (the middle of its fade, and below the program's default for many elements) and Gaussian smearing of 0.01 eV. r²SCAN relaxed the structures, at its own lattice. The values in HSE06 and a dielectric-dependent r²SCAN hybrid (15.1% exact exchange, which is 1/ε∞ in r²SCAN) are single points on those. Each supercell's energy follows our DFT code's search for lower electronic states, magnetic ones included. The reference is a perfect supercell of 896 atoms with the same length along the line. Forces are under 0.02 eV/Å, at the k-point (¼, ¼, ¼). Charged cells have Kumagai and Oba's correction, with r²SCAN's static permittivity (a mean of 10.0), and the two cells are aligned by the potential at the atoms farthest from the cores. A charge counts only where our own test finds its carriers bound to the defect, and not spread through the cell or along a core. A carrier that only a hybrid's own relaxation would trap is missed.", "search": "At the core the learned potential PET-MAD made 62 relaxations, from unlike sites and from random leaps. At each charge of the main search another learned potential relaxed 40 starts. DFT relaxed 21 structures: the lowest of those and some sites picked for their strain or bonding, and at other charges its own lowest and some with a bond opened. The perfect crystal was searched likewise, with 6 in DFT.", "known_errors": "This kind of calculation missed its small check against measurements. In Si, r²SCAN binds neutral O 44% and neutral B 90% more strongly than measured, and neutral Au 53% more weakly, though measurements average over sites. A weaker check of sites, mostly against images of nitride alloys, passed with 9 of 10: in eight cases in GaN, AlN and diamond (four from one experiment) r²SCAN puts the solute on the observed side of the core, as its size alone would, and in GaN it picks the dislocation that gathers more Al, but not the one that gathers more Mg. Binding energies in other hosts, and the charge levels, are unchecked. In 15 repeats, a cell with 1.8 times the atoms changed r²SCAN's binding by 0.025 eV (3%) on average, and by up to 0.08 eV (20%) for a charged dopant in GaAs. In 5, a longer line changed it by 0.016 eV (1%) on average. In 29 random cases, two searches from different seeds, one twice as wide and neither with exchanges of atoms, gave main values within 0.05 eV in 25. For a vacancy and an interstitial in SiC they differed by 0.6 and 0.7 eV (19 and 66%). In 6 cases the energy at some charge differed by over 0.1 eV, so the other charges and the levels are less sure. On 67 bindings in 14 semiconductors, r²SCAN in VASP differed by 0.024 eV (2%) on average, and at most by 0.18 eV (43%), for Cu in InP. That leaves out five in which VASP ended in another spin state, and those in which it gave no value. In 58 tests of r²SCAN, PBEsol and RPBE on small cells, these settings gave forces within 0.5% of those at 600 eV with the default cores.", "charge": {"at_the_core": -1, "in_the_perfect_crystal": -1}, "binding_energy_eV": {"r²SCAN": 0.35, "HSE06": 0.36, "dielectric-dependent r²SCAN hybrid": 0.37}, "agreement": "All find attraction. They span 0.02 eV, or 6% of their mean size.", "by_charge": {"+3": {"r²SCAN at the core": "leaves holes in a band", "r²SCAN in the perfect crystal": "not calculated"}, "+1": {"r²SCAN at the core": "3 C at 1.88–1.90 Å, 0.0 μB", "r²SCAN in the perfect crystal": "leaves holes in a band"}, "0": {"r²SCAN at the core": "3 C at 1.91–1.92 Å, 1.0 μB", "r²SCAN in the perfect crystal": "leaves holes in a band"}, "−1": {"r²SCAN at the core": "4 C at 1.99–2.04 Å, 0.0 μB", "r²SCAN in the perfect crystal": "4 C at 1.97–1.98 Å, 0.0 μB", "binding_eV": {"r²SCAN": 0.35, "HSE06": 0.36}}}, "charge_levels": {"about": "Transitions between the charges that count, in eV above the perfect crystal's valence edge, so with no shallow, hydrogen-like ones. HSE06 has only the charges that r²SCAN makes stable in or near its gap, at the core or in the crystal. The core's are given only within the window in which the clean core stays neutral, as judged by the clean array's bands and by opening a bond to trap two carriers.", "r²SCAN": {"crystal's_gap": 2.61, "in_the_perfect_crystal": "none found", "window": [0.44, 2.44], "at_the_core": {"+1/−1": 0.97}, "binding_eV_with_the_Fermi_level_at_the_window's_ends": [1.42, 0.35]}, "HSE06": {"crystal's_gap": 3.14, "in_the_perfect_crystal": "none found", "window": [0.72, 2.96], "at_the_core": {"+1/−1": 1.35}, "binding_eV_with_the_Fermi_level_at_the_window's_ends": [1.62, 0.36]}}, "by_place": {"about": "r²SCAN's binding at each unlike place that it relaxed, with the charge −1 there and in the perfect crystal. The crystal has hexagonal and cubic sites, and the reference is the lower, so a place of the other sort includes their difference.", "columns": ["x from the core's middle (Å)", "y", "the clean site's volume (% over the crystal's)", "nearest atoms", "binding (eV)"], "rows": [[1.5, -2.3, 4.3, "4 C at 1.99–2.04 Å", 0.35], [1.5, -2.3, 3.8, "4 C at 1.99–2.05 Å", 0.34], [-1.3, -2.3, 2.4, "4 C at 1.96–2.07 Å", 0.3], [11.6, 7.8, -0.7, "4 C at 1.98–1.99 Å", 0.04, "between the dislocations"], [0.9, 2.8, -4.7, "4 C at 1.95–1.97 Å", -0.18], [0.1, 0.4, 11.6, "3 C + 1 Si at 1.93–2.44 Å", -0.47], [0.1, 0.4, 11.1, "3 C + 1 Si at 1.93–2.44 Å", -0.47]]}, "structures_in_r²SCAN": {"about": "Of the main states. Atoms are given in Å from the guest, with z along the line, and at the core y normal to (0001). The crystal's nearest neighbours are 1.89 Å apart. A Löwdin charge depends on its basis, and suits only a comparison of the two places.", "clean_core": {"period_ang": 6.16, "in_6.16_ang_of_line": {"rings_of_3_4_5_or_7_atoms": {"5": 3}, "atoms_without_their_four_usual_neighbours": {"Si bonded to 3 C and 1 Si": 2}}, "shortest_and_longest_bonds_ang": {"Si–C": [1.83, 1.99], "Si–Si": [2.36, 2.36]}, "least_and_greatest_bond_angle_deg": [91, 124]}, "at_the_core": {"ang_from_the_core's_middle": 2.7, "side": "away from the extra half-plane (stretched)", "clean_site's_Voronoi_volume_percent_over_the_crystal's": 4.3, "clean_site's_neighbours": {"C": 4}, "electron's_potential_energy_at_the_clean_site_over_the_far_atoms'_eV": -0.22, "nearest_atoms": "4 C at 1.99–2.04 Å", "ang_off_its_site": 0.02, "host_atoms_that_moved_over_0.3_bonds": 0, "Lowdin_charge_e": 0.85, "moment_added_to_the_cell_muB": 0.0, "charge_correction_eV": 0.07, "atoms": ["Al 0.00 0.00 0.00", "C 0.97 -0.69 -1.60", "C 0.99 -0.67 1.61", "C 0.17 1.97 0.32", "C -1.91 -0.61 -0.37", "Si 1.09 2.51 -1.19", "Si -2.81 0.01 1.10", "Si 0.90 -2.52 1.48", "Si 0.07 -0.01 3.07", "Si 0.06 -0.02 -3.07", "Si 2.73 -0.04 -1.46", "Si -1.84 -2.49 -0.26", "Si 0.89 -2.54 -1.61", "C -0.04 -3.15 -0.10", "Si 2.74 -0.04 1.64", "Si -1.41 2.72 0.92", "Si 1.13 2.51 1.84", "C -1.80 -0.57 2.73", "C 0.26 1.86 -2.76"]}, "in_the_perfect_crystal": {"nearest_atoms": "4 C at 1.97–1.98 Å", "ang_off_its_site": 0.0, "host_atoms_that_moved_over_0.3_bonds": 0, "Lowdin_charge_e": 0.83, "moment_added_to_the_cell_muB": 0.0, "charge_correction_eV": 0.07, "atoms": ["Al 0.00 0.00 0.00", "C -0.93 -0.66 1.61", "C -0.93 -0.66 -1.61", "C 1.86 -0.66 0.00", "C 0.00 1.98 0.00", "Si -0.02 -0.01 -3.07", "Si -0.02 -0.01 3.07", "Si 2.67 -0.01 -1.53", "Si -2.66 -0.01 -1.55", "Si 2.67 -0.01 1.53", "Si -2.66 -0.01 1.55", "Si 1.76 2.52 0.00", "Si -0.88 2.52 -1.53", "Si -0.88 2.52 1.53", "Si 1.79 -2.51 0.00", "Si -0.90 -2.51 -1.55", "Si -0.90 -2.51 1.55"]}}, "run_times": ["r²SCAN relaxation of the host alone in the dipole's cell, with a search for lower electronic states, in our DFT code (896 atoms): 552 s on 32 vCPUs (AMD EPYC).", "a search of a defect's sites and shapes, with the learned potential PET-MAD, 2 runs (896 atoms): 149 to 210 s each on 16 vCPUs (Intel Xeon).", "r²SCAN relaxation of the defect in the dipole's cell, with a search for lower electronic states, in our DFT code, 18 runs (896 atoms): 557 to 2,941 s each on 32 vCPUs (AMD EPYC, Intel Xeon).", "relaxations with a learned potential, and not DFT, 7 runs (896 atoms): 6 to 14 s each on one shared H100.", "r²SCAN relaxation of the defect in the dipole's cell, with a search for lower electronic states, in our DFT code, 3 runs (896 atoms): 35 to 43 s each on one H100.", "HSE06 single point of the defect in the dipole's cell, with a search for lower electronic states, in our DFT code, 2 runs (896 atoms): 56 to 61 s each on one H200.", "HSE06 single point of the host alone in the dipole's cell, with a search for lower electronic states, in our DFT code (896 atoms): 57 s on one H200.", "r²SCAN relaxation of carriers that the clean core traps, in the dipole's cell, with a search for lower electronic states, in our DFT code, 2 runs (896 atoms): 548 to 551 s each on 32 vCPUs (AMD EPYC).", "HSE06 single point of carriers that the clean core traps, in the dipole's cell, with a search for lower electronic states, in our DFT code (896 atoms): 56 s on one H200.", "dielectric-dependent r²SCAN hybrid single point of the defect in the dipole's cell, with a search for lower electronic states, in our DFT code (896 atoms): 79 s on one H200.", "dielectric-dependent r²SCAN hybrid single point of the host alone in the dipole's cell, with a search for lower electronic states, in our DFT code (896 atoms): 78 s on one H200.", "r²SCAN relaxation of the host alone in the perfect supercell, with a search for lower electronic states, in our DFT code (896 atoms): 455 s on 32 vCPUs (AMD EPYC).", "r²SCAN relaxation of the defect in the perfect supercell, with a search for lower electronic states, in our DFT code, 6 runs (896 atoms): 546 to 1,574 s each on 32 vCPUs (AMD EPYC, Intel Xeon).", "HSE06 single point of the defect in the perfect supercell, with a search for lower electronic states, in our DFT code (896 atoms): 64 s on one H200.", "HSE06 single point of the host alone in the perfect supercell, with a search for lower electronic states, in our DFT code (896 atoms): 61 s on one H200.", "dielectric-dependent r²SCAN hybrid single point of the defect in the perfect supercell, with a search for lower electronic states, in our DFT code (896 atoms): 81 s on one H200.", "dielectric-dependent r²SCAN hybrid single point of the host alone in the perfect supercell, with a search for lower electronic states, in our DFT code (896 atoms): 88 s on one H100."]}